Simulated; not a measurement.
{"formula": "Sc2In3Ga3", "space_group": "Pmmm", "property": "orbital make-up of the electronic states", "method": {"name": "r²SCAN, with Löwdin's projections of the states", "program": "our DFT code", "known_error": "In our tests on 61 crystals, our DFT code and VASP agreed within 0.05 eV on a centre and 1 point on a share nine times in ten, but another choice of orbitals often changes a share by 10 to 60% of itself, and typically moves a centre by 0.1 eV, or by 0.3 for an early metal's d and 0.7 for a metal's p."}, "notes": ["Our DFT code projects the states on free atoms' orbitals, made orthogonal by Löwdin's method, and our own script averages over energy, so counts and shares are approximate.", "A shell's centre is the mean energy of the middle 80% of its filled states, over all its element's atoms, and its marks are the means around their 10% and 90% points. Its count includes its share of the bonds, so a formally empty shell has one too.", "Energies are from the Fermi level, and states are counted down to −17 eV. A shell may have gaps between its marks, so its centre is a mean and needn't be a level. Weight in a distant band can pull a mark far out, and the centre too.", "Densities of states are of both spins, and are converged to about 5%, except beside narrow peaks and in dips. Those at the Fermi level are averaged over about 0.1 eV, so beside a steep edge they take in its tail.", "The rest of the states lies in shells that aren't named, such as most elements' outer s, or in no orbital, as between the atoms. Most metals' empty p shells aren't projected on, so their neighbours' counts and shares take in part of that weight.", "The d shell of Sc is wide enough to take in part of the neighbours' states, so its weight in the filled states and at the Fermi level can be too high.", "These states are calculated without spin–orbit coupling, which would split In 5p."], "values": {"filled_shells": {"Sc 3d": {"electrons_per_atom": 2.0, "centre_eV": -1.97, "lower_mark_eV": -5.7, "upper_mark_eV": -0.3}, "In 5s": {"electrons_per_atom": 1.0, "centre_eV": -5.93, "lower_mark_eV": -9.5, "upper_mark_eV": -2.0}, "In 5p": {"electrons_per_atom": 2.0, "centre_eV": -3.83, "lower_mark_eV": -8.4, "upper_mark_eV": -0.9}, "Ga 4s": {"electrons_per_atom": 1.2, "centre_eV": -6.1, "lower_mark_eV": -9.5, "upper_mark_eV": -1.8}, "Ga 4p": {"electrons_per_atom": 2.1, "centre_eV": -3.45, "lower_mark_eV": -8.0, "upper_mark_eV": -0.9}}, "states_at_the_fermi_level_per_eV_per_atom": 0.42, "mean_states_per_eV_per_atom_in_ranges_from_the_fermi_level": {"−1.5 to 0 eV": 0.42, "−0.3 to 0 eV": 0.42, "0 to 0.3 eV": 0.37, "0 to 1.5 eV": 0.46}, "shares_at_the_fermi_level_percent": {"Sc 3d": 38, "Ga 4p": 21, "In 5p": 20, "Ga 4s": 10, "In 5s": 7, "the rest": 4}, "states_at_the_fermi_level_per_eV_per_atom_of_its_element": {"Sc 3d": 0.63, "In 5s": 0.079, "In 5p": 0.23, "Ga 4s": 0.12, "Ga 4p": 0.23}}, "structure": {"cell": {"a": 4.224, "b": 4.314, "c": 8.725}, "sites": [["Sc", "2q", 0, 0, 0.261], ["In", "1b", 0.5, 0, 0], ["In", "1e", 0, 0.5, 0], ["In", "1g", 0, 0.5, 0.5], ["Ga", "1d", 0.5, 0, 0.5], ["Ga", "2t", 0.5, 0.5, 0.2582]], "relaxed_in": "r²SCAN", "starting_structure": "a calculated one from the Alexandria database"}, "ground_state": {"method": "r²SCAN", "program": "our DFT code", "energy_above_hull_meV_per_atom": 39, "magnetic_order": "none"}, "notes_on_the_results": {"notes": ["Within 1.5 eV of the Fermi level the density of states, per eV and atom and averaged over about 0.1 eV, is highest (0.72) at the upper end of that range. Within 1.5 eV of the Fermi level it is lowest (0.33) at −0.60 eV."]}, "run_times": {"this_property": ["Our DFT code, r²SCAN single point with density of states (8 atoms, 288 k-points, 1,920-point k-mesh for the density of states): 27 s on 16 vCPUs (AMD EPYC)."]}}